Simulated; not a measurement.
{"formula": "TbGaTeO6", "space_group": "P312", "property": "refractive index and optical absorption", "method": {"name": "r²SCAN by independent particles, moved to HSE06's gap, without excitons, local fields, phonons or spin–orbit coupling", "program": "our DFT code", "known_error": "We have no test with 4f electrons held in the core, and in our tests on 54 other crystals with direct gaps over 1.2 eV, it missed the refractive index measured below the gap by 3% on average."}, "notes": ["If p, d or f levels of Te form a band edge, spin–orbit coupling mixes them, which can brighten a weak or forbidden transition, though not one that parity forbids. The 4f electrons of Tb are held in the core, so every transition from or to them is missing, and the real crystal can absorb light below these onsets.", "The remaining notes are on the crystal's structure and ground state.", "Tb is calculated as trivalent, with its 4f electrons held in the core, so their moment and levels are left out. Its PAW file is pslibrary's, regenerated with an added f projector that was set by agreement with VASP.", "Tb's filled 4f level can really lie above the anions' bands, and narrow the gap greatly.", "The gap in r²SCAN is usually too narrow, unless a real 4f level lies inside it.", "The ground state's values with spin–orbit coupling are our DFT code's without it, plus the changes that VASP finds in r²SCAN, since our DFT code can't add it with our PAW files that hold 4f electrons in the core."], "structure": {"cell": {"a": 5.104, "c": 4.92}, "sites": [["Tb", "1a", 0, 0, 0], ["Ga", "1d", "1/3", "2/3", 0.5], ["Te", "1f", "2/3", "1/3", 0.5], ["O", "6l", 0.3673, 0.0084, 0.7185]], "relaxed_in": "r²SCAN", "starting_structure": "a calculated one from the Alexandria database"}, "values": {"refractive_index_at_long_wavelengths": 1.86, "electronic_permittivity": 3.48, "refractive_index_at_589_nm": 1.89, "refractive_index_at_589_nm_by_polarisation": {"across c": 1.9, "along c": 1.87}, "birefringence_at_long_wavelengths": 0.03, "birefringence_at_589_nm": 0.031, "abbe_number": 50, "onset_of_direct_absorption_at_1_per_μm_eV": 5.49, "onset_above_band_gap_eV": 0.3, "onset_of_direct_absorption_at_10_per_μm_eV": 6.03, "direct_absorption_at_589_nm_per_μm": 0, "efficiency_of_an_ideal_solar_cell_0.5_μm_thick_by_direct_absorption_percent": 0.0}, "ground_state": {"method": "r²SCAN", "program": "our DFT code", "energy_above_hull_meV_per_atom": 0, "magnetic_order_without_4f_moments": "none"}, "notes_on_the_results": {"notes": ["Every transition is moved up by 1.14 eV, which makes the least direct gap 5.41 eV, as in HSE06. The band gap in HSE06 is 5.19 eV, and without phonons nothing is absorbed between the two.", "The transition across r²SCAN's least direct gap, at Γ, is weak: its Kane energy 2|p|²/m is 0.60 eV, as a mean over polarisations (0.90 across c and 0.00 along c). That is summed over the 2 transitions within about 0.03 eV of the lowest. The first transition at that point whose mean Kane energy is 1 eV or more lies 0.10 eV higher.", "The polarisations' onsets lie close together: their spread, from where one reaches 1 per μm to where all do, is 0.04 eV.", "Up to 12 eV, the mean ε₂, smoothed by 0.1 eV, has peaks of 1.9 at 6.8 eV, 4.0 at 9.2 eV and 6.3 at 10.8 eV.", "The onsets share the error of HSE06's gap. In our tests on crystals other than halides to which it gave 4 to 6 eV, HSE06 missed 14 measured band gaps by 0.4 eV on average, nearly always too narrow, and 28 edges of absorption by as much, either way."]}, "run_times": {"this_property": ["Our DFT code, HSE06 single point with band energies (9 atoms, 4×4×4 k-mesh, bands at 2 k-points): 27 s on 16 vCPUs (Intel Xeon).", "Our DFT code, r²SCAN single point with independent-particle optics (9 atoms, 150 k-points, 69 bands, k·p interpolation between the k-points): 39 s on 4 vCPUs (Intel Xeon).", "Our DFT code, r²SCAN single point with independent-particle optics (9 atoms, 150 k-points, 1 k-point for the optics, 21 empty bands): 15 s on 4 vCPUs (Intel Xeon).", "Together these used 11 vCPU-minutes."]}}